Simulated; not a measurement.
{"formula": "C7H14O6", "space_group": "C2", "property": "spin–orbit splittings at the band edges", "method": {"name": "r²SCAN with spin–orbit coupling", "program": "dft", "known_error": "In our tests on 11 semiconductors with no atom heavier than tellurium, r²SCAN's split-off energies were typically 5% under the measured ones (in Carrier and Wei, arXiv:cond-mat/0403409), while its gaps are usually too narrow, and its spin splittings have had only one test against measurement (Sakano et al., arXiv:1205.3005)."}, "notes": ["The bands, and so the gap, were made self-consistent with spin–orbit coupling, with no atom moved.", "Coordinates of k are in the reciprocal axes of the conventional cell.", "The remaining notes are on the crystal's structure and ground state.", "In a crystal of molecules, the gap in r²SCAN+rVV10 was typically 35 to 45% narrower than by G₀W₀ in our tests."], "structure": {"cell": {"a": 14.75, "b": 5.422, "c": 10.393, "beta": 100.26}, "sites": [["C", "4c", 0.0114, 0, 0.2055], ["C", "4c", 0.034, 0.794, 0.7284], ["C", "4c", 0.0626, 0.1642, 0.8697], ["C", "4c", 0.0966, 0.913, 0.6441], ["C", "4c", 0.1681, 0.0784, 0.7277], ["C", "4c", 0.2014, 0.5366, 0.1002], ["C", "4c", 0.2275, 0.2093, 0.641], ["H", "4c", 0.0301, 0.4734, 0.3247], ["H", "4c", 0.031, 0.3235, 0.9086], ["H", "4c", 0.0525, 0.9194, 0.1376], ["H", "4c", 0.055, 0.0341, 0.5725], ["H", "4c", 0.076, 0.6785, 0.802], ["H", "4c", 0.1034, 0.0624, 0.9513], ["H", "4c", 0.1027, 0.6967, 0.4962], ["H", "4c", 0.1299, 0.0639, 0.3165], ["H", "4c", 0.1422, 0.5234, 0.1504], ["H", "4c", 0.1842, 0.2511, 0.5464], ["H", "4c", 0.1874, 0.4363, 0.0081], ["H", "4c", 0.214, 0.73, 0.0806], ["H", "4c", 0.219, 0.5811, 0.3763], ["H", "4c", 0.2242, 0.5578, 0.6769], ["O", "4c", 0.0348, 0.6468, 0.3499], ["O", "4c", 0.0691, 0.1464, 0.3], ["O", "4c", 0.1213, 0.2636, 0.7873], ["O", "4c", 0.1431, 0.7385, 0.5793], ["O", "4c", 0.2194, 0.9246, 0.8229], ["O", "4c", 0.2299, 0.9261, 0.3017]], "relaxed_in": "r²SCAN+rVV10", "starting_structure": "a measured one from the Crystallography Open Database"}, "values": {"r²SCAN_gap_without_the_coupling_eV": 5.51, "r²SCAN_gap_with_the_coupling_eV": 5.51, "valence_top_at": "near k = (0.44, 0.44, 0)", "conduction_bottom_at": "zone-boundary point k = (1, 0, 0)", "valence_spin_splitting_meV": 0, "valence_spin_splitting_coefficient_α_eV_Å": "under 0.05", "conduction_spin_splitting_meV": 0, "conduction_spin_splitting_coefficient_α_eV_Å": "under 0.05"}, "ground_state": {"method": "r²SCAN+rVV10", "program": "dft", "energy_above_hull_meV_per_atom": 217, "magnetic_order": "none"}, "notes_on_the_results": {"notes": ["Without the coupling, neither edge is a threefold level that lies clear of the other bands, so no split-off energy is given.", "Spins at the valence edge: the band's two branches lie within 1 meV of each other. Near the zone-boundary point k = (0.5, 0.5, 0) they have no splitting that is linear in k, or one with a coefficient under 0.05 eV Å.", "Spins at the conduction edge: the band's two branches lie within 1 meV of each other. Near the zone-boundary point k = (1, 0, 0) they have no splitting that is linear in k, or one with a coefficient under 0.05 eV Å.", "The remaining notes are on the crystal's structure and ground state.", "Its volume ends 6% smaller than in the measured structure from which it began. The calculation leaves out thermal and zero-point expansion."]}, "run_times": {"this_property": ["r²SCAN single point, 2 runs (54 atoms): 8 s (30 k-points) and 18 s (108 k-points) on 16 vCPUs (AMD EPYC).", "r²SCAN single point with band energies, 2 runs (54 atoms, 30 k-points): 20 s (bands at 54 k-points) and 34 s (bands at 80 k-points) on 16 vCPUs (AMD EPYC).", "r²SCAN+SOC single point with band energies (54 atoms, 30 k-points, with a search for the band edges over many further k-points): 69 s on 16 vCPUs (AMD EPYC).", "Together these used 40 vCPU-minutes."]}}